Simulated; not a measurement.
{"formula": "BiAlO3", "space_group": "R3c", "property": "effective masses", "method": {"name": "r²SCAN without spin–orbit coupling or phonons, as the bare bands' conductivity masses, averaged over each edge's carriers at 300 K", "program": "The DFT code and BoltzTraP2 26.3.1", "known_error": "Without spin–orbit coupling, masses in compounds of Tl, Pb, Bi, Po or At can be far off, and in our tests on two lead chalcogenides were about four times the measured ones or more."}, "notes": ["A carrier's mass is the harmonic mean over directions.", "The distance to the next band is the least at one k-point, among the states within 0.1 eV of the edge.", "Spin–orbit coupling on its heavy atoms can change the masses markedly.", "Coordinates of k are in the reciprocal axes of the conventional cell.", "The remaining notes are on the crystal's structure and ground state.", "The measured crystal that matches it was made under high pressure, and may be only metastable at normal pressure.", "A real form can lie above another if it is made at high pressure or temperature. DFT can also misrank two forms, as r²SCAN puts rutile above anatase, and hcp Co above bcc.", "With spin–orbit coupling a gap in r²SCAN is usually too narrow, so it needn't be nearer the real one than the gap without."], "caution": "Some of these results are doubtful; see the notes after them.", "values": {"electron_mass_mₑ": 0.39, "electron_masses_by_direction_mₑ": {"in the ab plane": 0.39, "along c": 0.38}, "electron_density_of_states_mass_mₑ": 0.82, "effective_density_of_conduction_states_at_300_K_per_cm3": 1.9e+19, "conduction_bottom_at": "zone-boundary point k = (0, 0.5, 1)", "distance_to_the_next_conduction_band_eV": 1.91, "hole_mass_mₑ": 2.8, "hole_masses_by_direction_mₑ": {"in the ab plane": 2.6, "along c": 3.5}, "hole_density_of_states_mass_mₑ": 9.1, "effective_density_of_valence_states_at_300_K_per_cm3": 6.9e+20, "valence_top_at": "near k = (0, 0.3, 0.97)", "distance_to_the_next_valence_band_eV": 0.26}, "structure": {"cell": {"a": 5.373, "c": 13.357}, "sites": [["Bi", "6a", 0, 0, 0], ["Al", "6a", 0, 0, 0.2241], ["O", "18b", 0.1353, 0.3445, 0.295]], "relaxed_in": "r²SCAN", "starting_structure": "a measured one from the Crystallography Open Database"}, "ground_state": {"method": "r²SCAN", "program": "dft", "energy_above_hull_meV_per_atom": 53, "magnetic_order": "none"}, "notes_on_the_results": {"notes": ["HSE06 puts the valence top at zone-boundary point k = (0, 0.5, 1), so the holes' masses may differ from these.", "The remaining notes are on the crystal's structure and ground state.", "Another structure of this formula, one built by analogy with a form of BiGaO₃, in space group Pcca, lies 7 meV per atom below the crystal.", "Without spin–orbit coupling, a wide gap in r²SCAN of an oxide of Bi is typically within about 10% of the measured edge of absorption."]}, "run_times": {"this_property": ["r²SCAN single point with band energies, 2 runs (10 atoms, 108 k-points): 3 s (bands at 1 k-point) and 7 s (bands at 65 k-points) on 4 vCPUs (AMD EPYC).", "r²SCAN single point with band energies, 5 runs (10 atoms, 108 k-points): from 10 s (bands at 279 k-points) to 13 s (bands at 320 k-points) on 16 vCPUs, summing to 54 s.", "BoltzTraP2, band interpolation and Boltzmann transport (10 atoms, 4 bands, 836 irreducible k-points): 51 s on 4 vCPUs (AMD EPYC).", "Together these used 18 vCPU-minutes."]}}